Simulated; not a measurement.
{"formula": "LaMn5P3", "space_group": "Cmcm", "property": "altermagnetism and spin splitting", "method": {"name": "r²SCAN", "program": "The DFT code and BoltzTraP2 26.3.1", "known_error": "Its classing of a given order agreed with a second analysis for all 137 antiferromagnets in our tests, and r²SCAN overstated the largest splitting by 40% in the one metal that we set against photoemission (Yang et al., arXiv:2405.12575)."}, "notes": ["The remaining notes are on the crystal's structure and ground state.", "A non-collinear magnetic order, of which none was calculated, may be lower.", "r²SCAN can give a metal moments that are too large, or that the real one lacks, and can choose the wrong order.", "r²SCAN's large moments on Mn made several metals' volumes over 5% too large in our tests."], "caution": "The crystal's structure or ground state is in some doubt; see the notes after the results.", "values": {"is_altermagnet": true, "largest_spin_moment_within_a_sphere_μB": 3.22, "wave_type": "d", "mean_splitting_in_the_top_1_eV_of_filled_states_eV": 0.021, "mean_splitting_in_the_bottom_1_eV_of_empty_states_eV": 0.021, "largest_splitting_in_those_filled_states_eV": 0.216, "largest_spin_polarisation_of_a_current_percent": 15, "is_clearly_below_other_sorts_of_order": false, "best_other_order_less_best_altermagnet_meV_per_magnetic_atom": 2.0}, "structure": {"cell": {"a": 3.806, "b": 12.519, "c": 11.743}, "sites": [["La", "4c", 0, 0.167, 0.25], ["Mn", "4a", 0, 0, 0], ["Mn", "8f", 0, 0.1942, 0.5584], ["Mn", "8f", 0, 0.4445, 0.1431], ["P", "4c", 0, 0.8741, 0.25], ["P", "8f", 0, 0.3804, 0.5522]], "relaxed_in": "r²SCAN", "starting_structure": "a guess, made by putting other elements into another crystal's structure, and relaxing or resizing it with learned potentials"}, "ground_state": {"method": "r²SCAN", "program": "dft", "energy_above_hull_meV_per_atom": 41, "magnetic_order": "antiferromagnetic", "kind_of_order_is_decided_in_this_method": false}, "notes_on_the_results": {"notes": ["In the calculated order, spins are opposed in all of the Mn3–Mn3 pairs at 2.51 Å and in half of the Mn1–Mn2 pairs at 2.53 Å. An element's sites are numbered as they come in the structure. The real crystal's pattern can be another.", "It is an altermagnet, of d-wave type. No translation or inversion takes one spin's atoms to the other's, but a twofold rotation does. So the two spins' bands are split, with a sign that changes across two surfaces through Γ. Of the orders that were searched, the best that isn't an altermagnet lies within 4 meV per Mn of it, which is too close to rank. An order that alternates from cell to cell is no altermagnet. For each of the 5 distinct ways to double the cell, the one that is most like this order was also run, with no atom moved from this order's own relaxed structure. The lowest of those, which alternates across the (010) planes, lies 30 meV per Mn higher. The energy that is given for the best other order counts the lowest of the doubled cells too.", "The splittings leave out spin–orbit coupling, and are between each band and the same band of the other spin at its k-point. A mean splitting is over a mesh of 251 k-points that is skewed to keep off the planes where symmetry allows no splitting. The largest splitting found in the top 1 eV of the filled states is 0.22 eV, between −0.13 and +0.09 eV from the Fermi level, at a point near k = (0, 0.75, 0.25). Bands are paired in order of energy, which understates a splitting where they cross. By BoltzTraP2, at 300 K and with one relaxation time for both spins, a current is polarised by up to 15%, one way roughly along [0 1 1] and the other way roughly along [0 1 −1]. Here k is in the reciprocal axes of the conventional cell.", "The remaining notes are on the crystal's structure and ground state.", "The magnetic order is undecided, since the lowest states are too close to rank with confidence.", "In its magnetic order, a distortion shifts atoms by up to 0.09 Å, which is averaged out in the structure that is given."]}, "run_times": {"this_property": ["r²SCAN single point with band energies (18 atoms, 324 k-points, bands at 125 k-points, spin-polarised): 2.1 min on 16 vCPUs (Intel Xeon).", "BoltzTraP2, band interpolation and Boltzmann transport for one spin (18 atoms, 8 bands, 214 irreducible k-points): 3 s on 16 vCPUs (AMD EPYC).", "r²SCAN single point, 6 runs (spin-polarised): from 54 s to 2.1 min (both of those: 36 atoms, 96 k-points) on 16 vCPUs (Intel Xeon), summing to 7.9 min.", "Together these used 2.7 vCPU-hours."]}}